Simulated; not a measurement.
{"formula": "Cs2TlBr5", "space_group": "Pnma", "property": "surface energy and band edges", "of": {"face": "(0 0 1)", "termination": "CsBr3, with Tl at 1.28 Å beneath it as cut"}, "method": {"name": "r²SCAN+rVV10 on a slab, with HSE06 for the band edges that are marked so", "program": "dft", "known_error": "In our tests on ten faces, ionisation energies were on average 0.4 eV off in HSE06 and 0.8 in r²SCAN, and up to 1.1 and 1.7 too low (MgO), and seven faces' affinities 0.3 and 0.4 eV off on average, and up to 0.9 and 1.2; the surface energy is untested."}, "notes": ["The cut breaks 13.7 Cs–Br (3.75 to 3.98 Å) bonds per nm², for the two new faces together.", "The slab is bare and stoichiometric. A learned potential (PET-OMat) chose its cut and starting positions, from which r²SCAN+rVV10 relaxed it, with its middle held. A reconstruction may have been missed.", "The remaining notes are on the crystal's structure and ground state.", "The gap of a halide in r²SCAN+rVV10 is typically 25 to 35% too narrow, by our tests."], "structure": {"cell": {"a": 13.193, "b": 7.773, "c": 23.323}, "sites": [["Cs", "4c", 0.0346, 0.25, 0.2303], ["Cs", "4c", 0.2273, 0.25, 0.6877], ["Cs", "4c", 0.3799, 0.25, 0.4662], ["Cs", "4c", 0.3833, 0.25, 0.9015], ["Tl", "4c", 0.0565, 0.25, 0.8608], ["Tl", "4c", 0.3966, 0.25, 0.0889], ["Br", "4c", 0.0898, 0.25, 0.3848], ["Br", "4c", 0.1398, 0.25, 0.969], ["Br", "4c", 0.3047, 0.25, 0.1871], ["Br", "4c", 0.472, 0.25, 0.7555], ["Br", "8d", 0.0823, 0.5066, 0.1068], ["Br", "8d", 0.1348, 0.0347, 0.5356], ["Br", "8d", 0.1893, -0.0009, 0.8252]], "relaxed_in": "r²SCAN+rVV10", "starting_structure": "a measured one from the Crystallography Open Database", "slab": {"atoms": 128, "thickness_A": 46.6, "surface_cell": {"a": 7.77, "b": 13.19, "gamma": 90.0}}}, "values": {"surface_energy_J_per_m2": 0.17, "ionisation_energy_eV": 6.28, "electron_affinity_eV": 4.86, "ionisation_energy_hse06_eV": 6.67, "electron_affinity_hse06_eV": 4.6, "gap_at_face_eV": 1.43, "tensile_surface_stress_averaged_over_directions_N_per_m": 0.0, "outer_atoms_move_out_from_slab_middle_A": {"Br": 0.03, "Cs": -0.39}}, "ground_state": {"method": "r²SCAN+rVV10", "program": "dft", "energy_above_hull_meV_per_atom": 5, "magnetic_order": "none"}, "notes_on_the_results": {"notes": ["The values leave out spin–orbit coupling, which takes the crystal's gap from 1.43 to 1.38 eV, and can move both band edges."]}, "run_times": {"this_property": ["The learned potential PET-OMat, first guess at the structure, which DFT may not use (64 atoms): 9 s on 4 vCPUs (Intel Xeon).", "The learned potential PET-OMat, screening and relaxations of candidate slabs, 4 runs: from 2.9 min (at most 128 atoms, 1 face) to 23 min (at most 128 atoms, 13 faces) on 16 vCPUs, summing to 37 min.", "r²SCAN+rVV10 relaxation in a fixed cell, 10 runs (cell with vacuum): from 55 s (64 atoms, 3 k-points, 7 steps) to 9.4 min (128 atoms, 10 k-points, 7 steps) on 16 vCPUs, summing to 30 min.", "r²SCAN+rVV10 single point, 15 runs: from 31 s (64 atoms, 2 k-points, cell with vacuum) to 9.4 min (128 atoms, 21 k-points, cell with vacuum) on 16 vCPUs, summing to 34 min.", "r²SCAN+rVV10 single point, 3 runs (64 atoms): from 25 s (12 k-points) to 37 s (24 k-points) on 16 vCPUs (AMD EPYC), summing to 95 s.", "r²SCAN+rVV10 single point (64 atoms, 6 k-points): 38 s on 4 vCPUs (Intel Xeon 6975P-C).", "r²SCAN+rVV10 single point with band energies, 7 runs: from 16 s (64 atoms, 6 k-points, bands at 1 k-point) to 15 min (128 atoms, 3 k-points, bands at 10 k-points, cell with vacuum) on 16 vCPUs, summing to 41 min.", "HSE06 single point (64 atoms, 4 k-points): 82 s on 32 vCPUs (AMD EPYC).", "HSE06 single point, 5 runs (64 atoms, cell with vacuum): from 2.6 min to 10 min (both of those: 2 k-points) on 16 vCPUs (Intel Xeon), summing to 25 min.", "r²SCAN+rVV10 relaxation in a fixed cell (64 atoms, 3 k-points, cell with vacuum, 7 steps): 6 s on one H100 GPU.", "Together these used 46 vCPU-hours and 6 s of an H100.", "These runs were for 5 cuts of its faces together."]}}